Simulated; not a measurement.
{"formula": "SrNi4C2", "space_group": "Cmmm", "property": "relaxed structure and formation energy", "method": {"name": "r²SCAN", "program": "dft", "known_error": "On alloys and other crystals with few anions or none in our tests, it missed measured formation enthalpies by 0.05 eV per atom and volumes by 1.5% on average. Its competing phases and elements may have used any of our builds. Put on one zero, their energies agreed within 0.13 meV per atom in nine of ten, but about one magnetic run in fifty ended in another state."}, "notes": ["A learned potential took the relaxation's first steps, and DFT finished it. No distortion of lower symmetry was looked for, except any that an order of spins or orbitals brings, so the crystal may be unstable against one.", "The hull is built from a list of measured and predicted phases of these elements, in the same method. Most of those were relaxed by a learned potential and then loosely by DFT, which in a few left the potential's cell as it was.", "In our tests the cohesive energies of 22 transition metals missed by 0.4 eV per atom on average, and a compound carries its elements' errors in proportion.", "The states at the Fermi level are averaged over about 0.1 eV.", "A label such as Ni1 counts that element's sites, in the structure's order.", "Our list of phases has no other structure of this formula, so none was compared."], "structure": {"cell": {"a": 3.521, "b": 13.766, "c": 3.536}, "sites": [["Sr", "2a", 0, 0, 0], ["Ni", "4i", 0, 0.318, 0], ["Ni", "4j", 0, 0.1839, 0.5], ["C", "4j", 0, 0.3654, 0.5]], "relaxed_in": "r²SCAN", "before_relaxation": {"source": "a calculated one from the Alexandria database", "space_group": "Cmmm", "cell": {"a": 3.555, "b": 13.809, "c": 3.565}, "sites": [["Sr", "2a", 0, 0, 0], ["Ni", "4i", 0, 0.3189, 0], ["Ni", "4j", 0, 0.1828, 0.5], ["C", "4j", 0, 0.366, 0.5]]}}, "values": {"formation_energy_eV_per_atom": 0.012, "energy_above_hull_meV_per_atom": 119, "cohesive_energy_eV_per_atom": 5.08, "band_gap_eV": 0.0, "states_at_fermi_level_per_eV_per_atom": 0.34, "unenhanced_sommerfeld_coefficient_mJ_per_K2_per_mol_of_atoms": 0.81, "density_g_per_cm3": 6.71, "volume_Å3_per_atom": 12.24, "magnetic_order": "none", "dimensions_of_bonding": 3, "is_polar": false, "nearest_neighbours_Å": {"Ni–C": 1.88, "Sr–Ni": 3.06}, "neighbours": {"Sr": "8 Ni (4 at 3.06 and 4 at 3.09 Å), 8 C at 3.11 Å and 4 Sr (2 at 3.52 and 2 at 3.54 Å) [SrC₈ cube]", "Ni1": "2 C at 1.88 Å (140° apart), 8 Ni (4 at 2.49, 2 at 2.56 and 2 at 2.57 Å) and 2 Sr at 3.06 Å", "Ni2": "2 C at 1.89 Å (138° apart), 8 Ni (4 at 2.49, 2 at 2.53 and 2 at 2.56 Å) and 2 Sr at 3.09 Å [1 more C at 2.50 Å]", "C": "4 Ni (2 at 1.88 and 2 at 1.89 Å) and 4 Sr at 3.11 Å [CNi₄Sr₄ square antiprism]"}, "lowest_mixture_of_other_formulas": [{"formula": "SrNiC2", "space_group": "Amm2", "share_of_atoms": 0.571, "formation_energy_eV_per_atom": -0.188, "structure_is_from": "Alexandria"}, {"formula": "Ni", "share_of_atoms": 0.429}], "energy_above_that_mixture_meV_per_atom": 119}, "notes_on_the_results": {"notes": ["Through its 8 C, Sr shares faces with 4 Sr, and edges with 4 Sr. That count leaves out Ni.", "The formation energy is relative to fcc Sr (ferromagnetic in r²SCAN, unlike the real metal; the moments lower that metal by about 8 meV per Sr atom), ferromagnetic fcc Ni and graphite.", "No lower state came from starting with parallel spins."]}, "run_times": {"relaxation_and_ground_state": ["The learned potential PET-OMat, first guess at the structure, which DFT may not use (7 atoms): 8 s on 4 vCPUs (AMD EPYC).", "r²SCAN single point, 5 runs (7 atoms): from 6 s (100 k-points, spin-polarised) to 15 s (384 k-points, spin-polarised, light settings) on 4 vCPUs (AMD EPYC), summing to 54 s.", "r²SCAN relaxation (7 atoms, 540 k-points, 6 steps): 14 s on 16 vCPUs (AMD EPYC).", "r²SCAN single point with band energies (7 atoms, 540 k-points, bands at 429 k-points): 10 s on 16 vCPUs (AMD EPYC).", "Together these used 11 vCPU-minutes."]}}